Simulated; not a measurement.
{"material": "amorphous Sn₀.₈La₀.₂O₁.₉ on 4H-SiC", "family": "amorphous insulators on GaN and silicon carbide", "design": {"channel": "4H-SiC", "host": "Sn", "guest": "La", "share": 0.2, "nitrogen": 0}, "what": "one periodic stack of amorphous Sn₀.₈La₀.₂O₁.₉ and 4H-SiC(0001), with two interfaces", "formula": "La6Sn24C120H24O69Si120", "method": "Quenched from the melt with the learned potential PET-MAD, and partly relaxed in r²SCAN with the channel's inner planes held. The barriers use this stack's line-up, HSE06 edges for the channel, and dielectric-dependent PBE0 edges for the vibrating glass. The channel is two mirrored halves, whose backs are capped with hydrogen and face each other across a gap.", "check_against_measurements": {"summary": "Barriers for holes were compared with 18 photoemission values from three groups, mostly of simple oxides on GaN. A change of insulator within one group's values was 0.63 eV off, against 1.03 eV for predicting no change, but among the metal oxides alone it was hardly better than predicting no change. Barriers for electrons failed the same check (1.6 eV off, no better than no change), and oxynitrides, the interface's own dipole and the other properties are unchecked.", "properties": {"barrier for holes": {"bar": "missed, with an error in a change of 0.63 eV, where 0.5 was allowed and predicting no change gives 1.03", "least_change_taken_as_resolved": "0.65 eV"}}, "failed": {"barrier for electrons": "an error in a change of 1.63 eV, against a bar of 0.50 and 1.60 for predicting no change"}}, "known_limit": "Against 12 measured cases on GaN and SiC, ten of this method's conduction edges were within about 0.8 eV, as often high as low. MgO's was about 3 eV too low, and that of an oxide of Al and Ti 1.5 eV too high. So a change in the barrier for electrons between insulators was no better than predicting none.", "caveats": ["By our own rule, a cell is partly crystallised if its cations' strongest Bragg peak is over half a perfect crystal's. Glassy ones have 0.15 to 0.4 of it, and some lie between.", "The hybrid's gaps of these glasses can miss those of real films by about 2 eV either way. Silica's is 9.9 eV against a measured 8.9 (Afanas'ev and Stesmans, 2000), and MgO's barriers on GaN are 2.3 eV for holes and 0.1 for electrons, against a measured 1.2 and 2.8 (Supardan and colleagues, 2019)."], "quench_ps": 13.8, "partly_crystallised": false, "strongest_bragg_peak_of_the_cations": 0.243, "barriers_ev": {"electrons": -1.292, "holes": 1.752}, "r2scan_gap_at_one_k_point_ev": 0.01, "largest_force_left_ev_angstrom": 0.07, "structure_from_learned_potential": {"lattice_angstrom": [[9.228, 5.328, 0.0], [-9.228, 5.328, 0.0], [0.0, 0.0, 43.706]], "sites_fractional": [["Si", 0.9968, 0.5022, 0.6281], ["Si", 0.1613, 0.8321, 0.6275], ["Si", 0.9972, 0.9992, 0.6276], ["Si", 0.1637, 0.3355, 0.6276], ["Si", 0.3264, 0.6671, 0.6288], ["Si", 0.3313, 0.1691, 0.6284], ["Si", 0.4969, 0.499, 0.6285], ["Si", 0.6646, 0.839, 0.6269], ["Si", 0.4986, 0.0044, 0.6266], ["Si", 0.663, 0.3323, 0.6272], ["Si", 0.831, 0.6685, 0.6277], ["Si", 0.8333, 0.1692, 0.6259], ["C", 0.1628, 0.6666, 0.6124], ["C", 0.3304, 0.0018, 0.6132], ["C", 0.164, 0.1678, 0.6135], ["C", 0.3318, 0.502, 0.6134], ["C", 0.4954, 0.834, 0.6134], ["C", 0.4971, 0.3338, 0.6125], ["C", 0.6635, 0.6685, 0.6137], ["C", 0.8327, 0.0017, 0.6118], ["C", 0.6657, 0.1676, 0.6117], ["C", 0.8308, 0.5017, 0.6132], ["C", 0.9962, 0.8332, 0.6123], ["C", 0.9993, 0.3368, 0.6126], ["Si", 0.1659, 0.6664, 0.5698], ["Si", 0.3328, 0.0006, 0.57], ["Si", 0.1663, 0.1669, 0.5701], ["Si", 0.3332, 0.5005, 0.5702], ["Si", 0.4988, 0.833, 0.57], ["Si", 0.4992, 0.3332, 0.5699], ["Si", 0.6659, 0.6668, 0.5701], ["Si", 0.8334, 0.0001, 0.5694], ["Si", 0.6663, 0.1667, 0.5693], ["Si", 0.8332, 0.5007, 0.57], ["Si", 0.9992, 0.833, 0.5697], ["Si", 0.0003, 0.3343, 0.5697], ["C", 0.1667, 0.5, 0.5551], ["C", 0.3333, 0.8333, 0.5551], ["C", 0.1667, 1.0, 0.5551], ["C", 0.3333, 0.3333, 0.5551], ["C", 0.5, 0.6667, 0.5551], ["C", 0.5, 0.1667, 0.5551], ["C", 0.6667, 0.5, 0.5551], ["C", 0.8333, 0.8333, 0.5551], ["C", 0.6667, 1.0, 0.5551], ["C", 0.8333, 0.3333, 0.5551], ["C", 0.0, 0.6667, 0.5551], ["C", 0.0, 0.1667, 0.5551], ["Si", 0.1667, 0.5, 0.5118], ["Si", 0.3333, 0.8333, 0.5118], ["Si", 0.1667, 1.0, 0.5118], ["Si", 0.3333, 0.3333, 0.5118], ["Si", 0.5, 0.6667, 0.5118], ["Si", 0.5, 0.1667, 0.5118], ["Si", 0.6667, 0.5, 0.5118], ["Si", 0.8333, 0.8333, 0.5118], ["Si", 0.6667, 1.0, 0.5118], ["Si", 0.8333, 0.3333, 0.5118], ["Si", 0.0, 0.6667, 0.5118], ["Si", 0.0, 0.1667, 0.5118], ["C", 0.1667, 0.6667, 0.4974], ["C", 0.3333, 0.0, 0.4974], ["C", 0.1667, 0.1667, 0.4974], ["C", 0.3333, 0.5, 0.4974], ["C", 0.5, 0.8333, 0.4974], ["C", 0.5, 0.3333, 0.4974], ["C", 0.6667, 0.6667, 0.4974], ["C", 0.8333, 0.0, 0.4974], ["C", 0.6667, 0.1667, 0.4974], ["C", 0.8333, 0.5, 0.4974], ["C", 0.0, 0.8333, 0.4974], ["C", 0.0, 0.3333, 0.4974], ["Si", 0.1667, 0.6667, 0.4542], ["Si", 0.3333, 0.0, 0.4542], ["Si", 0.1667, 0.1667, 0.4542], ["Si", 0.3333, 0.5, 0.4542], ["Si", 0.5, 0.8333, 0.4542], ["Si", 0.5, 0.3333, 0.4542], ["Si", 0.6667, 0.6667, 0.4542], ["Si", 0.8333, 0.0, 0.4542], ["Si", 0.6667, 0.1667, 0.4542], ["Si", 0.8333, 0.5, 0.4542], ["Si", 0.0, 0.8333, 0.4542], ["Si", 0.0, 0.3333, 0.4542], ["C", 1.0, 0.5, 0.4399], ["C", 0.1667, 0.8333, 0.4399], ["C", 0.0, 0.0, 0.4399], ["C", 0.1667, 0.3333, 0.4399], ["C", 0.3333, 0.6667, 0.4399], ["C", 0.3333, 0.1667, 0.4399], ["C", 0.5, 0.5, 0.4399], ["C", 0.6667, 0.8333, 0.4399], ["C", 0.5, 1.0, 0.4399], ["C", 0.6667, 0.3333, 0.4399], ["C", 0.8333, 0.6667, 0.4399], ["C", 0.8333, 0.1667, 0.4399], ["Si", 1.0, 0.5, 0.3966], ["Si", 0.1667, 0.8333, 0.3966], ["Si", 0.0, 0.0, 0.3966], ["Si", 0.1667, 0.3333, 0.3966], ["Si", 0.3333, 0.6667, 0.3966], ["Si", 0.3333, 0.1667, 0.3966], ["Si", 0.5, 0.5, 0.3966], ["Si", 0.6667, 0.8333, 0.3966], ["Si", 0.5, 1.0, 0.3966], ["Si", 0.6667, 0.3333, 0.3966], ["Si", 0.8333, 0.6667, 0.3966], ["Si", 0.8333, 0.1667, 0.3966], ["C", 0.1667, 0.6667, 0.3821], ["C", 0.3333, 0.0, 0.3821], ["C", 0.1667, 0.1667, 0.3821], ["C", 0.3333, 0.5, 0.3821], ["C", 0.5, 0.8333, 0.3821], ["C", 0.5, 0.3333, 0.3821], ["C", 0.6667, 0.6667, 0.3821], ["C", 0.8333, 0.0, 0.3821], ["C", 0.6667, 0.1667, 0.3821], ["C", 0.8333, 0.5, 0.3821], ["C", 0.0, 0.8333, 0.3821], ["C", 0.0, 0.3333, 0.3821], ["H", 0.1667, 0.6667, 0.3577], ["H", 0.3333, 0.0, 0.3577], ["H", 0.1667, 0.1667, 0.3577], ["H", 0.3333, 0.5, 0.3577], ["H", 0.5, 0.8333, 0.3577], ["H", 0.5, 0.3333, 0.3577], ["H", 0.6667, 0.6667, 0.3577], ["H", 0.8333, 0.0, 0.3577], ["H", 0.6667, 0.1667, 0.3577], ["H", 0.8333, 0.5, 0.3577], ["H", 0.0, 0.8333, 0.3577], ["H", 0.0, 0.3333, 0.3577], ["Si", 0.0001, 0.5037, 0.0013], ["Si", 0.1657, 0.836, 0.9994], ["Si", 0.9998, 0.0017, 0.9978], ["Si", 0.1696, 0.3358, 1.0], ["Si", 0.3337, 0.6695, 0.9994], ["Si", 0.3374, 0.1687, 0.0008], ["Si", 0.5008, 0.5043, 0.0003], ["Si", 0.6644, 0.8345, 0.9988], ["Si", 0.4999, 0.0005, 1.0], ["Si", 0.6694, 0.3388, 0.9992], ["Si", 0.8328, 0.666, 0.9994], ["Si", 0.838, 0.1708, 0.9978], ["C", 0.168, 0.6706, 0.0146], ["C", 0.334, 0.0008, 0.0149], ["C", 0.1677, 0.167, 0.014], ["C", 0.3332, 0.5027, 0.0148], ["C", 0.5005, 0.8352, 0.0147], ["C", 0.502, 0.3364, 0.0148], ["C", 0.6684, 0.6706, 0.0144], ["C", 0.8332, 0.002, 0.0133], ["C", 0.669, 0.1692, 0.013], ["C", 0.8331, 0.502, 0.0155], ["C", 0.999, 0.835, 0.0139], ["C", 0.0018, 0.3352, 0.0144], ["Si", 0.1671, 0.6676, 0.0573], ["Si", 0.3333, 0.9998, 0.0575], ["Si", 0.1665, 0.1663, 0.0571], ["Si", 0.3331, 0.5005, 0.0574], ["Si", 0.5003, 0.8336, 0.0573], ["Si", 0.5006, 0.334, 0.0574], ["Si", 0.6673, 0.6677, 0.0571], ["Si", 0.8333, 0.0003, 0.0565], ["Si", 0.6674, 0.1671, 0.0566], ["Si", 0.8329, 0.5004, 0.0577], ["Si", 0.9996, 0.8337, 0.0569], ["Si", 0.0001, 0.3332, 0.0572], ["C", 0.1667, 0.5, 0.0719], ["C", 0.3333, 0.8333, 0.0719], ["C", 0.1667, 1.0, 0.0719], ["C", 0.3333, 0.3333, 0.0719], ["C", 0.5, 0.6667, 0.0719], ["C", 0.5, 0.1667, 0.0719], ["C", 0.6667, 0.5, 0.0719], ["C", 0.8333, 0.8333, 0.0719], ["C", 0.6667, 1.0, 0.0719], ["C", 0.8333, 0.3333, 0.0719], ["C", 0.0, 0.6667, 0.0719], ["C", 0.0, 0.1667, 0.0719], ["Si", 0.1667, 0.5, 0.1152], ["Si", 0.3333, 0.8333, 0.1152], ["Si", 0.1667, 1.0, 0.1152], ["Si", 0.3333, 0.3333, 0.1152], ["Si", 0.5, 0.6667, 0.1152], ["Si", 0.5, 0.1667, 0.1152], ["Si", 0.6667, 0.5, 0.1152], ["Si", 0.8333, 0.8333, 0.1152], ["Si", 0.6667, 1.0, 0.1152], ["Si", 0.8333, 0.3333, 0.1152], ["Si", 0.0, 0.6667, 0.1152], ["Si", 0.0, 0.1667, 0.1152], ["C", 0.1667, 0.6667, 0.1296], ["C", 0.3333, 0.0, 0.1296], ["C", 0.1667, 0.1667, 0.1296], ["C", 0.3333, 0.5, 0.1296], ["C", 0.5, 0.8333, 0.1296], ["C", 0.5, 0.3333, 0.1296], ["C", 0.6667, 0.6667, 0.1296], ["C", 0.8333, 0.0, 0.1296], ["C", 0.6667, 0.1667, 0.1296], ["C", 0.8333, 0.5, 0.1296], ["C", 0.0, 0.8333, 0.1296], ["C", 0.0, 0.3333, 0.1296], ["Si", 0.1667, 0.6667, 0.1728], ["Si", 0.3333, 0.0, 0.1728], ["Si", 0.1667, 0.1667, 0.1728], ["Si", 0.3333, 0.5, 0.1728], ["Si", 0.5, 0.8333, 0.1728], ["Si", 0.5, 0.3333, 0.1728], ["Si", 0.6667, 0.6667, 0.1728], ["Si", 0.8333, 0.0, 0.1728], ["Si", 0.6667, 0.1667, 0.1728], ["Si", 0.8333, 0.5, 0.1728], ["Si", 0.0, 0.8333, 0.1728], ["Si", 0.0, 0.3333, 0.1728], ["C", 1.0, 0.5, 0.1871], ["C", 0.1667, 0.8333, 0.1871], ["C", 0.0, 0.0, 0.1871], ["C", 0.1667, 0.3333, 0.1871], ["C", 0.3333, 0.6667, 0.1871], ["C", 0.3333, 0.1667, 0.1871], ["C", 0.5, 0.5, 0.1871], ["C", 0.6667, 0.8333, 0.1871], ["C", 0.5, 1.0, 0.1871], ["C", 0.6667, 0.3333, 0.1871], ["C", 0.8333, 0.6667, 0.1871], ["C", 0.8333, 0.1667, 0.1871], ["Si", 1.0, 0.5, 0.2304], ["Si", 0.1667, 0.8333, 0.2304], ["Si", 0.0, 0.0, 0.2304], ["Si", 0.1667, 0.3333, 0.2304], ["Si", 0.3333, 0.6667, 0.2304], ["Si", 0.3333, 0.1667, 0.2304], ["Si", 0.5, 0.5, 0.2304], ["Si", 0.6667, 0.8333, 0.2304], ["Si", 0.5, 1.0, 0.2304], ["Si", 0.6667, 0.3333, 0.2304], ["Si", 0.8333, 0.6667, 0.2304], ["Si", 0.8333, 0.1667, 0.2304], ["C", 0.1667, 0.6667, 0.2449], ["C", 0.3333, 0.0, 0.2449], ["C", 0.1667, 0.1667, 0.2449], ["C", 0.3333, 0.5, 0.2449], ["C", 0.5, 0.8333, 0.2449], ["C", 0.5, 0.3333, 0.2449], ["C", 0.6667, 0.6667, 0.2449], ["C", 0.8333, 0.0, 0.2449], ["C", 0.6667, 0.1667, 0.2449], ["C", 0.8333, 0.5, 0.2449], ["C", 0.0, 0.8333, 0.2449], ["C", 0.0, 0.3333, 0.2449], ["H", 0.1667, 0.6667, 0.2693], ["H", 0.3333, 0.0, 0.2693], ["H", 0.1667, 0.1667, 0.2693], ["H", 0.3333, 0.5, 0.2693], ["H", 0.5, 0.8333, 0.2693], ["H", 0.5, 0.3333, 0.2693], ["H", 0.6667, 0.6667, 0.2693], ["H", 0.8333, 0.0, 0.2693], ["H", 0.6667, 0.1667, 0.2693], ["H", 0.8333, 0.5, 0.2693], ["H", 0.0, 0.8333, 0.2693], ["H", 0.0, 0.3333, 0.2693], ["O", 0.9067, 0.6519, 0.9042], ["O", 0.4995, 0.5095, 0.9641], ["O", 0.6473, 0.879, 0.9022], ["O", 0.4782, 0.3524, 0.7228], ["O", 0.7278, 0.243, 0.7185], ["O", 0.2067, 0.1673, 0.7229], ["O", 0.3359, 0.6781, 0.9627], ["O", 0.2611, 0.2617, 0.8399], ["O", 0.3393, 0.9554, 0.8288], ["Sn", 0.8256, 0.8401, 0.6888], ["O", 0.9909, 0.5014, 0.6656], ["O", 0.2051, 0.3324, 0.8999], ["O", 0.5471, 0.2812, 0.7848], ["O", 0.1654, 0.3439, 0.6652], ["Sn", 0.0364, 0.7194, 0.7586], ["Sn", 0.3142, 0.9991, 0.9359], ["Sn", 0.1405, 0.8268, 0.8378], ["O", 0.9995, 0.5114, 0.9649], ["O", 0.1772, 0.3343, 0.9629], ["O", 0.5852, 0.3976, 0.8434], ["O", 0.1642, 0.8478, 0.9624], ["O", 0.9623, 0.0722, 0.8335], ["O", 0.6525, 0.8326, 0.9614], ["O", 0.8318, 0.5559, 0.7573], ["O", 0.9546, 0.0891, 0.899], ["Sn", 0.1177, 0.2306, 0.8055], ["O", 0.1853, 0.7129, 0.7272], ["O", 0.0247, 0.8619, 0.7297], ["Sn", 0.1461, 0.1317, 0.8757], ["O", 0.0752, 0.922, 0.8681], ["O", 0.9915, 0.9886, 0.6647], ["O", 0.8491, 0.0111, 0.7174], ["O", 0.3778, 0.6502, 0.8993], ["O", 0.1666, 0.0943, 0.7824], ["La", 0.2862, 0.5822, 0.7627], ["O", 0.0266, 0.3539, 0.8544], ["O", 0.9921, 0.8034, 0.8049], ["O", 0.823, 0.6713, 0.6656], ["Sn", 0.3657, 0.2232, 0.7583], ["Sn", 0.1477, 0.5303, 0.6944], ["O", 0.8456, 0.3526, 0.794], ["Sn", 0.4527, 0.4478, 0.8226], ["O", 0.6688, 0.888, 0.8361], ["O", 0.285, 0.1287, 0.9066], ["O", 0.7182, 0.0708, 0.7685], ["O", 0.3463, 0.3823, 0.7828], ["La", 0.4982, 0.0102, 0.7916], ["O", 0.3533, 0.1683, 0.9638], ["O", 0.9936, 0.0041, 0.9607], ["O", 0.8382, 0.8984, 0.7736], ["Sn", 0.8047, 0.1029, 0.8607], ["O", 0.0152, 0.2105, 0.7646], ["O", 0.6527, 0.608, 0.8024], ["O", 0.1391, 0.6447, 0.8552], ["O", 0.6764, 0.3532, 0.9623], ["Sn", 0.6809, 0.0703, 0.6909], ["O", 0.1499, 0.4311, 0.8022], ["Sn", 0.8533, 0.4875, 0.9345], ["O", 0.4968, 0.7836, 0.7757], ["O", 0.8408, 0.1753, 0.6629], ["Sn", 0.4793, 0.8188, 0.933], ["O", 0.3113, 0.6667, 0.6659], ["O", 0.8317, 0.6577, 0.9623], ["O", 0.2898, 0.4838, 0.7156], ["O", 0.5429, 0.9182, 0.7184], ["Sn", 0.0223, 0.2528, 0.9319], ["La", 0.8402, 0.8283, 0.924], ["O", 0.5048, 0.0163, 0.664], ["Sn", 0.7257, 0.4625, 0.7972], ["O", 0.6899, 0.3823, 0.9034], ["La", 0.305, 0.9517, 0.7016], ["Sn", 0.746, 0.5428, 0.8724], ["Sn", 0.8192, 0.8343, 0.8168], ["Sn", 0.6644, 0.87, 0.7473], ["O", 0.6019, 0.5893, 0.8967], ["O", 0.006, 0.4185, 0.9127], ["O", 0.4872, 0.9903, 0.9625], ["Sn", 0.3243, 0.3378, 0.6919], ["O", 0.021, 0.4431, 0.733], ["O", 0.6614, 0.3272, 0.6636], ["O", 0.1308, 0.6674, 0.7924], ["O", 0.3268, 0.1733, 0.6659], ["O", 0.6747, 0.8615, 0.6642], ["La", 0.7137, 0.4681, 0.7044], ["Sn", 0.0193, 0.0373, 0.7464], ["O", 0.7771, 0.7432, 0.8585], ["O", 0.4011, 0.5798, 0.8429], ["Sn", 0.1811, 0.5059, 0.883], ["O", 0.4942, 0.4874, 0.6658], ["O", 0.1547, 0.8284, 0.6639], ["Sn", 0.864, 0.2659, 0.7529], ["O", 0.3605, 0.0344, 0.7525], ["O", 0.3766, 0.8998, 0.9083], ["La", 0.4587, 0.3728, 0.9242], ["O", 0.8636, 0.5379, 0.8345], ["Sn", 0.0188, 0.4876, 0.8225], ["O", 0.8517, 0.1813, 0.9604], ["O", 0.6903, 0.7189, 0.7216], ["Sn", 0.5625, 0.7252, 0.8695]]}, "structure_after_r2scan": {"lattice_angstrom": [[9.228, 5.328, 0.0], [-9.228, 5.328, 0.0], [0.0, 0.0, 43.706]], "sites_fractional": [["Si", 0.9999, 0.4995, 0.629], ["Si", 0.1633, 0.8317, 0.6274], ["Si", 0.0002, 0.9987, 0.6265], ["Si", 0.1663, 0.3329, 0.6277], ["Si", 0.3292, 0.6666, 0.6291], ["Si", 0.3326, 0.1654, 0.6281], ["Si", 0.5008, 0.4969, 0.6286], ["Si", 0.6641, 0.8335, 0.6259], ["Si", 0.4978, 0.0007, 0.6259], ["Si", 0.6661, 0.3282, 0.6285], ["Si", 0.8328, 0.6677, 0.6275], ["Si", 0.8348, 0.1641, 0.6265], ["C", 0.1633, 0.6638, 0.6127], ["C", 0.3301, 0.9986, 0.6125], ["C", 0.1661, 0.1665, 0.613], ["C", 0.3334, 0.4999, 0.6139], ["C", 0.4953, 0.8312, 0.6129], ["C", 0.5002, 0.3302, 0.6131], ["C", 0.6642, 0.6642, 0.6129], ["C", 0.8328, 0.9981, 0.6115], ["C", 0.6669, 0.1647, 0.6121], ["C", 0.8317, 0.4983, 0.6144], ["C", 0.9972, 0.8309, 0.6119], ["C", 0.0, 0.3329, 0.6132], ["Si", 0.1663, 0.6663, 0.5699], ["Si", 0.3329, 0.0002, 0.5696], ["Si", 0.167, 0.1671, 0.5698], ["Si", 0.3339, 0.5007, 0.5703], ["Si", 0.4988, 0.8327, 0.5697], ["Si", 0.5005, 0.3331, 0.57], ["Si", 0.6664, 0.6661, 0.5698], ["Si", 0.8339, 0.0002, 0.5692], ["Si", 0.6671, 0.1669, 0.5694], ["Si", 0.8335, 0.5001, 0.5704], ["Si", 0.9998, 0.833, 0.5694], ["Si", 0.0007, 0.334, 0.5699], ["C", 0.1667, 0.5, 0.5551], ["C", 0.3333, 0.8333, 0.5551], ["C", 0.1667, 1.0, 0.5551], ["C", 0.3333, 0.3333, 0.5551], ["C", 0.5, 0.6667, 0.5551], ["C", 0.5, 0.1667, 0.5551], ["C", 0.6667, 0.5, 0.5551], ["C", 0.8333, 0.8333, 0.5551], ["C", 0.6667, 1.0, 0.5551], ["C", 0.8333, 0.3333, 0.5551], ["C", 0.0, 0.6667, 0.5551], ["C", 0.0, 0.1667, 0.5551], ["Si", 0.1667, 0.5, 0.5118], ["Si", 0.3333, 0.8333, 0.5118], ["Si", 0.1667, 1.0, 0.5118], ["Si", 0.3333, 0.3333, 0.5118], ["Si", 0.5, 0.6667, 0.5118], ["Si", 0.5, 0.1667, 0.5118], ["Si", 0.6667, 0.5, 0.5118], ["Si", 0.8333, 0.8333, 0.5118], ["Si", 0.6667, 1.0, 0.5118], ["Si", 0.8333, 0.3333, 0.5118], ["Si", 0.0, 0.6667, 0.5118], ["Si", 0.0, 0.1667, 0.5118], ["C", 0.1667, 0.6667, 0.4974], ["C", 0.3333, 0.0, 0.4974], ["C", 0.1667, 0.1667, 0.4974], ["C", 0.3333, 0.5, 0.4974], ["C", 0.5, 0.8333, 0.4974], ["C", 0.5, 0.3333, 0.4974], ["C", 0.6667, 0.6667, 0.4974], ["C", 0.8333, 0.0, 0.4974], ["C", 0.6667, 0.1667, 0.4974], ["C", 0.8333, 0.5, 0.4974], ["C", 0.0, 0.8333, 0.4974], ["C", 0.0, 0.3333, 0.4974], ["Si", 0.1667, 0.6667, 0.4542], ["Si", 0.3333, 0.0, 0.4542], ["Si", 0.1667, 0.1667, 0.4542], ["Si", 0.3333, 0.5, 0.4542], ["Si", 0.5, 0.8333, 0.4542], ["Si", 0.5, 0.3333, 0.4542], ["Si", 0.6667, 0.6667, 0.4542], ["Si", 0.8333, 0.0, 0.4542], ["Si", 0.6667, 0.1667, 0.4542], ["Si", 0.8333, 0.5, 0.4542], ["Si", 0.0, 0.8333, 0.4542], ["Si", 0.0, 0.3333, 0.4542], ["C", 1.0, 0.5, 0.4399], ["C", 0.1667, 0.8333, 0.4399], ["C", 0.0, 0.0, 0.4399], ["C", 0.1667, 0.3333, 0.4399], ["C", 0.3333, 0.6667, 0.4399], ["C", 0.3333, 0.1667, 0.4399], ["C", 0.5, 0.5, 0.4399], ["C", 0.6667, 0.8333, 0.4399], ["C", 0.5, 1.0, 0.4399], ["C", 0.6667, 0.3333, 0.4399], ["C", 0.8333, 0.6667, 0.4399], ["C", 0.8333, 0.1667, 0.4399], ["Si", 1.0, 0.5, 0.3966], ["Si", 0.1667, 0.8333, 0.3966], ["Si", 0.0, 0.0, 0.3966], ["Si", 0.1667, 0.3333, 0.3966], ["Si", 0.3333, 0.6667, 0.3966], ["Si", 0.3333, 0.1667, 0.3966], ["Si", 0.5, 0.5, 0.3966], ["Si", 0.6667, 0.8333, 0.3966], ["Si", 0.5, 1.0, 0.3966], ["Si", 0.6667, 0.3333, 0.3966], ["Si", 0.8333, 0.6667, 0.3966], ["Si", 0.8333, 0.1667, 0.3966], ["C", 0.1667, 0.6667, 0.3821], ["C", 0.3333, 0.0, 0.3821], ["C", 0.1667, 0.1667, 0.3821], ["C", 0.3333, 0.5, 0.3821], ["C", 0.5, 0.8333, 0.3821], ["C", 0.5, 0.3333, 0.3821], ["C", 0.6667, 0.6667, 0.3821], ["C", 0.8333, 0.0, 0.3821], ["C", 0.6667, 0.1667, 0.3821], ["C", 0.8333, 0.5, 0.3821], ["C", 0.0, 0.8333, 0.3821], ["C", 0.0, 0.3333, 0.3821], ["H", 0.1667, 0.6667, 0.3577], ["H", 0.3333, 0.0, 0.3577], ["H", 0.1667, 0.1667, 0.3577], ["H", 0.3333, 0.5, 0.3577], ["H", 0.5, 0.8333, 0.3577], ["H", 0.5, 0.3333, 0.3577], ["H", 0.6667, 0.6667, 0.3577], ["H", 0.8333, 0.0, 0.3577], ["H", 0.6667, 0.1667, 0.3577], ["H", 0.8333, 0.5, 0.3577], ["H", 0.0, 0.8333, 0.3577], ["H", 0.0, 0.3333, 0.3577], ["Si", 0.0015, 0.5039, 0.0005], ["Si", 0.1662, 0.8355, 0.9988], ["Si", 0.002, 0.004, 0.9979], ["Si", 0.1714, 0.3365, 0.0001], ["Si", 0.335, 0.6688, 0.9993], ["Si", 0.3376, 0.1661, 0.0002], ["Si", 0.5016, 0.5037, 0.9998], ["Si", 0.6657, 0.8333, 0.9985], ["Si", 0.5014, 0.9998, 0.9997], ["Si", 0.6703, 0.3383, 0.9991], ["Si", 0.8333, 0.6678, 0.9997], ["Si", 0.8371, 0.1705, 0.9981], ["C", 0.1678, 0.6694, 0.0141], ["C", 0.334, 0.9984, 0.0147], ["C", 0.1686, 0.1664, 0.014], ["C", 0.3336, 0.5019, 0.0148], ["C", 0.5009, 0.8338, 0.0145], ["C", 0.5014, 0.3344, 0.0143], ["C", 0.6668, 0.6686, 0.0147], ["C", 0.8333, 0.0009, 0.013], ["C", 0.6683, 0.168, 0.0131], ["C", 0.8334, 0.5013, 0.0152], ["C", 0.9999, 0.8359, 0.0136], ["C", 0.0015, 0.3345, 0.0142], ["Si", 0.1676, 0.6678, 0.0572], ["Si", 0.3336, 0.9997, 0.0574], ["Si", 0.1672, 0.1666, 0.0571], ["Si", 0.3338, 0.5008, 0.0574], ["Si", 0.5007, 0.8337, 0.0573], ["Si", 0.5009, 0.3341, 0.0572], ["Si", 0.6672, 0.6676, 0.0573], ["Si", 0.8336, 0.0004, 0.0566], ["Si", 0.6676, 0.1673, 0.0568], ["Si", 0.8335, 0.5005, 0.0576], ["Si", 0.0005, 0.8346, 0.0569], ["Si", 0.0005, 0.3337, 0.0572], ["C", 0.1667, 0.5, 0.0719], ["C", 0.3333, 0.8333, 0.0719], ["C", 0.1667, 1.0, 0.0719], ["C", 0.3333, 0.3333, 0.0719], ["C", 0.5, 0.6667, 0.0719], ["C", 0.5, 0.1667, 0.0719], ["C", 0.6667, 0.5, 0.0719], ["C", 0.8333, 0.8333, 0.0719], ["C", 0.6667, 1.0, 0.0719], ["C", 0.8333, 0.3333, 0.0719], ["C", 0.0, 0.6667, 0.0719], ["C", 0.0, 0.1667, 0.0719], ["Si", 0.1667, 0.5, 0.1152], ["Si", 0.3333, 0.8333, 0.1152], ["Si", 0.1667, 1.0, 0.1152], ["Si", 0.3333, 0.3333, 0.1152], ["Si", 0.5, 0.6667, 0.1152], ["Si", 0.5, 0.1667, 0.1152], ["Si", 0.6667, 0.5, 0.1152], ["Si", 0.8333, 0.8333, 0.1152], ["Si", 0.6667, 1.0, 0.1152], ["Si", 0.8333, 0.3333, 0.1152], ["Si", 0.0, 0.6667, 0.1152], ["Si", 0.0, 0.1667, 0.1152], ["C", 0.1667, 0.6667, 0.1296], ["C", 0.3333, 0.0, 0.1296], ["C", 0.1667, 0.1667, 0.1296], ["C", 0.3333, 0.5, 0.1296], ["C", 0.5, 0.8333, 0.1296], ["C", 0.5, 0.3333, 0.1296], ["C", 0.6667, 0.6667, 0.1296], ["C", 0.8333, 0.0, 0.1296], ["C", 0.6667, 0.1667, 0.1296], ["C", 0.8333, 0.5, 0.1296], ["C", 0.0, 0.8333, 0.1296], ["C", 0.0, 0.3333, 0.1296], ["Si", 0.1667, 0.6667, 0.1728], ["Si", 0.3333, 0.0, 0.1728], ["Si", 0.1667, 0.1667, 0.1728], ["Si", 0.3333, 0.5, 0.1728], ["Si", 0.5, 0.8333, 0.1728], ["Si", 0.5, 0.3333, 0.1728], ["Si", 0.6667, 0.6667, 0.1728], ["Si", 0.8333, 0.0, 0.1728], ["Si", 0.6667, 0.1667, 0.1728], ["Si", 0.8333, 0.5, 0.1728], ["Si", 0.0, 0.8333, 0.1728], ["Si", 0.0, 0.3333, 0.1728], ["C", 1.0, 0.5, 0.1871], ["C", 0.1667, 0.8333, 0.1871], ["C", 0.0, 0.0, 0.1871], ["C", 0.1667, 0.3333, 0.1871], ["C", 0.3333, 0.6667, 0.1871], ["C", 0.3333, 0.1667, 0.1871], ["C", 0.5, 0.5, 0.1871], ["C", 0.6667, 0.8333, 0.1871], ["C", 0.5, 1.0, 0.1871], ["C", 0.6667, 0.3333, 0.1871], ["C", 0.8333, 0.6667, 0.1871], ["C", 0.8333, 0.1667, 0.1871], ["Si", 1.0, 0.5, 0.2304], ["Si", 0.1667, 0.8333, 0.2304], ["Si", 0.0, 0.0, 0.2304], ["Si", 0.1667, 0.3333, 0.2304], ["Si", 0.3333, 0.6667, 0.2304], ["Si", 0.3333, 0.1667, 0.2304], ["Si", 0.5, 0.5, 0.2304], ["Si", 0.6667, 0.8333, 0.2304], ["Si", 0.5, 1.0, 0.2304], ["Si", 0.6667, 0.3333, 0.2304], ["Si", 0.8333, 0.6667, 0.2304], ["Si", 0.8333, 0.1667, 0.2304], ["C", 0.1667, 0.6667, 0.2449], ["C", 0.3333, 0.0, 0.2449], ["C", 0.1667, 0.1667, 0.2449], ["C", 0.3333, 0.5, 0.2449], ["C", 0.5, 0.8333, 0.2449], ["C", 0.5, 0.3333, 0.2449], ["C", 0.6667, 0.6667, 0.2449], ["C", 0.8333, 0.0, 0.2449], ["C", 0.6667, 0.1667, 0.2449], ["C", 0.8333, 0.5, 0.2449], ["C", 0.0, 0.8333, 0.2449], ["C", 0.0, 0.3333, 0.2449], ["H", 0.1667, 0.6667, 0.2693], ["H", 0.3333, 0.0, 0.2693], ["H", 0.1667, 0.1667, 0.2693], ["H", 0.3333, 0.5, 0.2693], ["H", 0.5, 0.8333, 0.2693], ["H", 0.5, 0.3333, 0.2693], ["H", 0.6667, 0.6667, 0.2693], ["H", 0.8333, 0.0, 0.2693], ["H", 0.6667, 0.1667, 0.2693], ["H", 0.8333, 0.5, 0.2693], ["H", 0.0, 0.8333, 0.2693], ["H", 0.0, 0.3333, 0.2693], ["O", 0.9125, 0.602, 0.9056], ["O", 0.4983, 0.5046, 0.9634], ["O", 0.6563, 0.8478, 0.901], ["O", 0.494, 0.3395, 0.722], ["O", 0.7527, 0.2754, 0.723], ["O", 0.2187, 0.1599, 0.7244], ["O", 0.3359, 0.6719, 0.9624], ["O", 0.2841, 0.2356, 0.8408], ["O", 0.3373, 0.9259, 0.8295], ["Sn", 0.8253, 0.85, 0.6861], ["O", 0.9994, 0.4944, 0.6666], ["O", 0.2093, 0.2953, 0.9016], ["O", 0.5611, 0.2601, 0.7848], ["O", 0.1713, 0.3389, 0.6657], ["Sn", 0.0569, 0.7039, 0.7626], ["Sn", 0.3282, 0.9833, 0.9359], ["Sn", 0.1453, 0.7952, 0.843], ["O", 0.0015, 0.514, 0.964], ["O", 0.1785, 0.3324, 0.9631], ["O", 0.6091, 0.3671, 0.8415], ["O", 0.1624, 0.8465, 0.9615], ["O", 0.9928, 0.0523, 0.8375], ["O", 0.6566, 0.829, 0.961], ["O", 0.853, 0.5426, 0.7583], ["O", 0.9591, 0.055, 0.8993], ["Sn", 0.1367, 0.2055, 0.8073], ["O", 0.1869, 0.6739, 0.7283], ["O", 0.057, 0.8463, 0.7337], ["Sn", 0.1564, 0.1044, 0.876], ["O", 0.0843, 0.8888, 0.8743], ["O", 0.9971, 0.9929, 0.6635], ["O", 0.8793, 0.0058, 0.7194], ["O", 0.3878, 0.6138, 0.9002], ["O", 0.1869, 0.0732, 0.7831], ["La", 0.3044, 0.5539, 0.7628], ["O", 0.0413, 0.3291, 0.8561], ["O", 0.01, 0.7813, 0.8068], ["O", 0.8285, 0.6752, 0.6654], ["Sn", 0.382, 0.2028, 0.7571], ["Sn", 0.1574, 0.5061, 0.6938], ["O", 0.872, 0.3375, 0.7941], ["Sn", 0.4707, 0.4136, 0.8221], ["O", 0.6872, 0.8577, 0.8362], ["O", 0.3093, 0.1103, 0.9046], ["O", 0.7266, 0.0607, 0.7689], ["O", 0.3646, 0.3592, 0.7824], ["La", 0.5039, 0.9902, 0.7936], ["O", 0.35, 0.1562, 0.9631], ["O", 0.9995, 0.0152, 0.96], ["O", 0.8442, 0.8745, 0.7738], ["Sn", 0.8198, 0.0689, 0.8619], ["O", 0.0178, 0.177, 0.7695], ["O", 0.6681, 0.5774, 0.8009], ["O", 0.1568, 0.6178, 0.8579], ["O", 0.6765, 0.3467, 0.9617], ["Sn", 0.6758, 0.1326, 0.6891], ["O", 0.174, 0.4079, 0.8044], ["Sn", 0.8539, 0.4223, 0.9324], ["O", 0.5038, 0.7777, 0.7703], ["O", 0.8369, 0.159, 0.6636], ["Sn", 0.4874, 0.7939, 0.9322], ["O", 0.3125, 0.6663, 0.6663], ["O", 0.8297, 0.6664, 0.9632], ["O", 0.3204, 0.4845, 0.7135], ["O", 0.5841, 0.9506, 0.7141], ["Sn", 0.0213, 0.2006, 0.9356], ["La", 0.8617, 0.7956, 0.9219], ["O", 0.4972, 0.0133, 0.6631], ["Sn", 0.7464, 0.4354, 0.7975], ["O", 0.6946, 0.3315, 0.9012], ["La", 0.3103, 0.9001, 0.7028], ["Sn", 0.7591, 0.5041, 0.8727], ["Sn", 0.8219, 0.7918, 0.8153], ["Sn", 0.6814, 0.877, 0.7447], ["O", 0.6198, 0.5574, 0.8965], ["O", 0.0055, 0.3693, 0.9149], ["O", 0.4929, 0.9875, 0.9622], ["Sn", 0.3347, 0.3239, 0.6922], ["O", 0.0524, 0.3952, 0.7317], ["O", 0.6714, 0.313, 0.6659], ["O", 0.15, 0.6385, 0.7931], ["O", 0.3301, 0.167, 0.6653], ["O", 0.6646, 0.8403, 0.6626], ["La", 0.7269, 0.4936, 0.7071], ["Sn", 0.0352, 0.015, 0.7483], ["O", 0.7912, 0.7059, 0.8576], ["O", 0.4285, 0.5528, 0.8417], ["Sn", 0.1844, 0.4696, 0.8872], ["O", 0.5025, 0.4804, 0.6657], ["O", 0.1555, 0.8292, 0.6637], ["Sn", 0.8828, 0.248, 0.7535], ["O", 0.3807, 0.0168, 0.7515], ["O", 0.3824, 0.8729, 0.9086], ["La", 0.4661, 0.3546, 0.9258], ["O", 0.8869, 0.5166, 0.8352], ["Sn", 0.0424, 0.4647, 0.824], ["O", 0.8491, 0.1818, 0.9604], ["O", 0.7019, 0.7191, 0.7198], ["Sn", 0.5791, 0.692, 0.8696]]}, "definitions": "The barrier for holes is the channel's valence edge less the insulator's, and that for electrons is the insulator's conduction edge less the channel's. By our own rule, the glass's valence edge passes over one filled level for every 20 anions, which in oxides usually puts it 0.2 to 0.7 eV under the highest, and with nitrogen can put it further. Its conduction edge passes over up to as many empty levels that are spread over fewer than ten atoms.", "run_times": ["r²SCAN and HSE06 on the channel's crystal (8 atoms): 8 s on 16 vCPUs (Intel Xeon).", "melt, quench and vibrations of the glass with PET-MAD, 6 runs (116 atoms): 1,493 to 1,889 s each on 4 vCPUs (AMD EPYC, Intel Xeon).", "r²SCAN relaxation of the glass in the DFT code, 6 runs (116 atoms): 153 to 797 s each on 16 vCPUs (AMD EPYC, Intel Xeon).", "levels of the glass in the DFT code, once with HSE06 and twice with dielectric-dependent PBE0, 6 runs (116 atoms): 384 to 1,039 s each on 16 vCPUs (AMD EPYC, Intel Xeon).", "melt and quench of the insulator on the channel with PET-MAD, 10 runs (267 atoms): 679 to 1,746 s each on 16 vCPUs (AMD EPYC, Intel Xeon).", "r²SCAN relaxation of the stack in the DFT code, 10 runs (363 atoms): 185 to 957 s each on 16 vCPUs (AMD EPYC, Intel Xeon)."]}